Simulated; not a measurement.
{"formula": "Hf2Pd5Pt5", "space_group": "C2/m", "property": "orbital make-up of the electronic states", "method": {"name": "r²SCAN, with Löwdin's projections of the states", "program": "our DFT code", "known_error": "In our tests on 61 crystals, our DFT code and VASP agreed within 0.05 eV on a centre and 1 point on a share nine times in ten, but another choice of orbitals often changes a share by 10 to 60% of itself, and typically moves a centre by 0.1 eV, or by 0.3 for an early metal's d and 0.7 for a metal's p."}, "notes": ["Our DFT code projects the states on free atoms' orbitals, made orthogonal by Löwdin's method, and our own script averages over energy, so counts and shares are approximate.", "A shell's centre is the mean energy of the middle 80% of its filled states, over all its element's atoms, and its marks are the means around their 10% and 90% points. Its count includes its share of the bonds, so a formally empty shell has one too.", "Energies are from the Fermi level, and states are counted down to −12 eV, or −17 for Hf 5d. A shell may have gaps between its marks, so its centre is a mean and needn't be a level. Weight in a distant band can pull a mark far out, and the centre too.", "Densities of states are of both spins, and are converged to about 5%, except beside narrow peaks and in dips. Those at the Fermi level are averaged over about 0.1 eV, so beside a steep edge they take in its tail.", "The rest of the states lies in shells that aren't named, such as most elements' outer s, or in no orbital, as between the atoms. Most metals' empty p shells aren't projected on, so their neighbours' counts and shares take in part of that weight.", "These states are calculated without spin–orbit coupling, which would split Hf 5d and Pt 5d."], "values": {"filled_shells": {"Hf 5d": {"electrons_per_atom": 2.8, "centre_eV": -3.48, "lower_mark_eV": -5.7, "upper_mark_eV": -0.9}, "Pd 4d": {"electrons_per_atom": 9.3, "centre_eV": -2.87, "lower_mark_eV": -5.1, "upper_mark_eV": -0.9}, "Pt 5d": {"electrons_per_atom": 9.0, "centre_eV": -3.23, "lower_mark_eV": -5.4, "upper_mark_eV": -0.9}}, "states_at_the_fermi_level_per_eV_per_atom": 0.61, "mean_states_per_eV_per_atom_in_ranges_from_the_fermi_level": {"−1.5 to 0 eV": 1.15, "−0.3 to 0 eV": 0.8, "0 to 0.3 eV": 0.43, "0 to 1.5 eV": 0.36}, "shares_at_the_fermi_level_percent": {"Pd 4d": 40, "Pt 5d": 40, "Hf 5d": 6, "the rest": 14}, "states_at_the_fermi_level_per_eV_per_atom_of_its_element": {"Hf 5d": 0.24, "Pd 4d": 0.59, "Pt 5d": 0.58}}, "structure": {"cell": {"a": 11.876, "b": 3.951, "c": 8.922, "beta": 115.72}, "sites": [["Hf", "4i", 0.0841, 0, 0.7529], ["Pd", "2a", 0, 0, 0], ["Pd", "4i", 0.1675, 0, 0.5009], ["Pd", "4i", 0.2538, 0, 0.2529], ["Pt", "2d", 0, 0.5, 0.5], ["Pt", "4i", 0.334, 0, 0.9963], ["Pt", "4i", 0.4185, 0, 0.7474]], "relaxed_in": "r²SCAN", "starting_structure": "a calculated one from the Alexandria database"}, "ground_state": {"method": "r²SCAN", "program": "our DFT code", "energy_above_hull_meV_per_atom": 19, "magnetic_order": "none"}, "notes_on_the_results": {"notes": ["Within 1.5 eV of the Fermi level the density of states, per eV and atom and averaged over about 0.1 eV, is highest (1.48) at the lower end of that range. Within 1.5 eV of the Fermi level it is lowest (0.24) at +0.65 eV."]}, "run_times": {"this_property": ["Our DFT code, r²SCAN single point with density of states (12 atoms, 10×10×10 k-mesh, 18×18×18 k-mesh for the density of states): 9.4 min on 16 vCPUs (AMD EPYC)."]}}